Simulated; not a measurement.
{"formula": "PdAu8Al6", "space_group": "R-3", "property": "relaxed structure and formation energy", "method": {"name": "r²SCAN", "program": "our DFT code", "known_error": "On alloys and other crystals with few anions or none in our tests, it missed measured formation enthalpies by 0.05 eV per atom and volumes by 1.5% on average. Its competing phases and elements may have used any of our builds. Put on one zero, their energies agreed within 0.13 meV per atom in nine of ten, but about one magnetic run in fifty ended in another state."}, "notes": ["The values with spin–orbit coupling rest on a further run, with no atom moved. All the others leave it out. In our tests on six compounds, our DFT code and VASP differed by 0.01 eV per atom on average in the coupling's effect on the formation energy.", "The hull is built from a list of measured and predicted phases of these elements, in the same method. Most of those were relaxed by a learned potential and then loosely by DFT, which in a few left the potential's cell as it was.", "In our tests the cohesive energies of 22 transition metals missed by 0.4 eV per atom on average, and a compound carries its elements' errors in proportion.", "The states at the Fermi level are averaged over about 0.1 eV.", "A label such as Au1 counts that element's sites, in the structure's order.", "The formation energy is relative to fcc Pd (ferromagnetic in r²SCAN, unlike the real metal; the moments lower that metal by about 10 meV per Pd atom), fcc Au and fcc Al.", "Our list of phases has no other structure of this formula, so none was compared."], "caution": "Some of these results are doubtful; see the notes after them.", "values": {"formation_energy_eV_per_atom": -0.386, "energy_above_hull_meV_per_atom": 49, "cohesive_energy_eV_per_atom": 3.92, "band_gap_eV": 0.0, "states_at_fermi_level_per_eV_per_atom": 0.3, "unenhanced_sommerfeld_coefficient_mJ_per_K2_per_mol_of_atoms": 0.71, "density_g_per_cm3": 11.89, "volume_Å3_per_atom": 17.17, "magnetic_order": "none", "formation_energy_with_spin_orbit_eV_per_atom": -0.404, "band_gap_with_spin_orbit_eV": 0.0, "states_at_fermi_level_with_spin_orbit_per_eV_per_atom": 0.29, "dimensions_of_bonding": 3, "is_polar": false, "nearest_neighbours_Å": {"Au–Al": 2.57, "Pd–Al": 2.66}, "neighbours": {"Pd": "6 Al at 2.66 Å and 6 Au at 2.98 Å", "Au1": "6 Al (3 at 2.63 and 3 at 2.68 Å) and 3 Au at 2.87 Å", "Au2": "5 Al at 2.57 to 2.86 Å, 4 Au (1 at 2.87, 1 at 2.89 and 2 at 2.96 Å) and 1 Pd at 2.98 Å", "Al": "7 Au at 2.57 to 2.86 Å, 1 Pd at 2.66 Å and 3 Al (1 at 2.93 and 2 at 3.02 Å)"}, "lowest_mixture_of_other_formulas": [{"formula": "Au7Al4", "space_group": "P2_1/m", "share_of_atoms": 0.782, "formation_energy_eV_per_atom": -0.349, "structure_is_from": "our own calculations"}, {"formula": "Pd3AuAl4", "space_group": "R3", "share_of_atoms": 0.178, "formation_energy_eV_per_atom": -0.802, "structure_is_by_analogy": true}, {"formula": "AuAl2", "space_group": "Fm-3m", "share_of_atoms": 0.04, "formation_energy_eV_per_atom": -0.483, "structure_is_from": "the Materials Project"}], "energy_above_that_mixture_meV_per_atom": 49}, "structure": {"cell": {"a": 7.43, "c": 16.157}, "sites": [["Pd", "3a", 0, 0, 0], ["Au", "6c", 0, 0, 0.3673], ["Au", "18f", -0.0205, 0.3444, 0.2145], ["Al", "18f", 0.028, 0.6749, 0.9486]], "relaxed_in": "r²SCAN", "before_relaxation": {"source": "a calculated one from the Alexandria database", "space_group": "R-3", "cell": {"a": 7.554, "c": 16.229}, "sites": [["Pd", "3a", 0, 0, 0], ["Au", "6c", 0, 0, 0.333], ["Au", "18f", 0.0005, 0.3361, 0.2206], ["Al", "18f", 0.0015, 0.6739, 0.9418]]}}, "notes_on_the_results": {"notes": ["DFT reaches this structure both by itself and after a learned potential has taken the relaxation's first steps. No distortion of lower symmetry was looked for, except any that an order of spins or orbitals brings, so the crystal may be unstable against one.", "The crystal's relaxation moved far from the starting structure.", "No lower state came from starting with parallel spins."]}, "run_times": {"relaxation_and_ground_state": ["The learned potential PET-MAD, first guess at the structure, which DFT may not use (15 atoms): 18 s on 4 vCPUs (AMD EPYC).", "Our DFT code, r²SCAN single point, 3 runs (15 atoms): from 11 s (5×5×5 k-mesh, light settings) to 14 s (50 k-points, spin-polarised) on 4 vCPUs (AMD EPYC), summing to 39 s.", "Our DFT code, r²SCAN single point, 3 runs (15 atoms): from 6 s (5×5×5 k-mesh, spin-polarised, light settings) to 9 s (7×7×7 k-mesh) on 16 vCPUs (AMD EPYC), summing to 22 s.", "Our DFT code, r²SCAN relaxation, 4 runs (15 atoms): from 7 s (4×4×4 k-mesh, 5 steps) to 23 s (162 k-points, 9 steps) on 16 vCPUs (AMD EPYC), summing to 66 s.", "Our DFT code, r²SCAN single point with band energies (15 atoms, 162 k-points, bands at 177 k-points): 19 s on 16 vCPUs (AMD EPYC).", "Our DFT code, r²SCAN single point with density of states (15 atoms, 80 k-points, 640-point k-mesh for the density of states): 11 s on 16 vCPUs (AMD EPYC).", "Our DFT code, r²SCAN+SOC single point with density of states (15 atoms, 80 k-points, 640-point k-mesh for the density of states): 21 s on 16 vCPUs (AMD EPYC).", "Together these used 41 vCPU-minutes."]}}